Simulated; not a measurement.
{"formula": "Ba6AmO8", "space_group": "Fm-3m", "property": "magnetic ground state among collinear orders", "method": {"name": "r²SCAN", "program": "dft", "known_error": "On compounds of Ce, Yb and the actinides in our tests, it told rightly whether a magnet has a net moment or is an antiferromagnet in 29 of 41, and gave moments to 30 of 43 that have no magnetic order."}, "notes": ["The moments are spins alone, and a site's is that within a sphere whose radius is about 0.4 of its atom's shortest bond.", "A label such as O2 counts that element's sites, in the structure's order.", "The values with spin–orbit coupling rest on a further run, with no atom moved and the spins started along c. All the others leave it out.", "Nearly all the compounds of Am from which the hull is built are copies of like elements' compounds, so a missing competing phase is likelier than usual.", "A partly filled 5f shell has several states in r²SCAN, and a calculation can end in one that is up to 0.1 eV per atom above the lowest, with another gap and another ranking of the magnetic orders. In our tests against measurement, r²SCAN bound trivalent americium too weakly, by about 0.8 eV for each Am atom, and tetravalent by 0.4. So it can make americium divalent where it really isn't.", "The moments on americium are the spins alone, without the orbital moment, which opposes the spin and is usually as large or larger. The real moments on americium, and their order, may be quite different, or they may vanish.", "r²SCAN puts the filled 5f levels of americium too high and the empty ones too low, so the real gap may be much wider than r²SCAN's, as it was by 1.5 to 2 eV in our tests of three dioxides."], "caution": "Some of these results are doubtful; see the notes after them.", "structure": {"cell": {"a": 10.895}, "sites": [["Ba", "24d", 0, 0.25, 0.25], ["Am", "4a", 0, 0, 0], ["O", "8c", 0.25, 0.25, 0.25], ["O", "24e", 0.2077, 0, 0]], "relaxed_in": "r²SCAN", "starting_structure": "a guess, made by putting other elements into another crystal's structure, with its cell estimated from like compounds, by learned potentials and a fit to DFT's volumes"}, "values": {"magnetic_order": "ferromagnetic", "kind_of_order_is_decided_in_this_method": true, "net_moment_μB_per_formula_unit": 5.0, "magnetisation_T": 0.18, "site_moments_μB": {"Am": 4.63, "O2": [-0.02, -0.05]}, "with_spin_orbit": {"sizes_of_spin_moments_μB": {"Am": 4.42}, "net_spin_moment_μB_per_formula_unit": 4.84}, "without_it_on_the_same_k_points": {"sizes_of_spin_moments_μB": {"Am": 4.63}, "net_spin_moment_μB_per_formula_unit": 5.0}, "list_of_orders_from_another_structure_or_filling": [{"order": "parallel spins", "energy_meV_per_magnetic_atom": 0}, {"order": "spins opposed in half of the Am–Am pairs at 7.68 Å and half at 7.72 Å", "energy_meV_per_magnetic_atom": 2.0}, {"order": "spins opposed in all of the Am–Am pairs at 7.68 Å and half at 7.72 Å", "energy_meV_per_magnetic_atom": 2.2}, {"order": "spins opposed in none of the Am–Am pairs at 7.68 Å and all at 7.72 Å", "energy_meV_per_magnetic_atom": 4.1}]}, "ground_state": {"method": "r²SCAN", "program": "dft", "energy_above_hull_meV_per_atom": 26}, "notes_on_the_results": {"notes": ["By their coarse meshes of k-points, the list's energies can be several meV off.", "The runs in the list of orders had another structure, spin state or filling of the orbitals than the ground state, so their energies don't measure the coupling of its spins.", "This is the lowest state found from 11 collinear starts. The list's distances and energies, per Am, are from rougher runs with fewer k-points, on one structure close to the final one. With the two compared states relaxed and with the full k-points, the best other state lies 2.0 meV per Am higher.", "Parallel spins gain 280 meV per Am on leaving the crystal's symmetry, under which the electrons share a degenerate level's orbitals equally. That comes from filling some of those orbitals rather than others, together with the distortion, and mostly from the filling if the atoms hardly move.", "Spin–orbit coupling, which the search of orders leaves out, splits an f shell's levels by itself, so the real crystal may gain nothing by distorting.", "A distortion to a lower symmetry strains the crystal by up to 0.7% and shifts atoms by up to 0.06 Å, which is averaged out in the structure that is given. Before that averaging, Am has 6 O (4 at 2.23 and 2 at 2.34 Å)."]}}